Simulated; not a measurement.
{"formula": "Y3CuSiSe7", "space_group": "P6_3", "property": "Pockels effect", "method": {"name": "r²SCAN perturbation theory for χ⁽²⁾, the Raman tensors, the Born charges and the vibrations at Γ, in a clamped cell at 0 K and at low optical frequency", "program": "The DFT code, with our own scripts for combining those by Veithen, Gonze and Ghosez's formula", "known_error": "In our tests on ten bulk crystals with gaps over 1.5 eV in r²SCAN, a main entry was typically 16% from the measured one and 0.6 to 1.3 times it, but three or four times off against films of AlN and GaN, and other entries were rougher."}, "notes": ["r is in Voigt's notation, with x along a and z along c. Symmetry gives the entries that aren't listed, and all change sign in the inverted crystal.", "Each largest value is over all polarisations of the light and directions of the field. The field's sense, which isn't given, is the one that makes r positive, and its parts' signs follow that.", "A field E changes the refractive index n by −n³rE/2.", "Copper's filled 3d levels lie too high in r²SCAN, which often makes the gap far too narrow, so the electrons' response may be several times too large.", "The remaining notes are on the crystal's structure and ground state.", "r²SCAN puts Cu's and Ag's filled d levels too high, so such a compound's gap is typically 0.6 to 1.1 eV too narrow, and can close."], "values": {"largest_r_pm_per_V": 0.95, "largest_n3r_pm_per_V": 21.8, "largest_n3r_over_the_permittivity_along_the_field_pm_per_V": 1.25, "of_the_largest_r": {"light_polarised": "at θ = 90° from z, at any φ", "field": "along c", "electrons_part_pm_per_V": -0.14, "ions_part_pm_per_V": 1.08, "clamped_permittivity_along_the_field": 17.5, "vibrations_that_give_most": [{"frequency_cm-1": 68, "part_pm_per_V": 0.44, "kinetic_energy": "65% on Cu, 22% on Se and 13% on Y"}, {"frequency_cm-1": 45, "part_pm_per_V": 0.35, "kinetic_energy": "49% on Y and 46% on Se"}, {"frequency_cm-1": 133, "part_pm_per_V": 0.33, "kinetic_energy": "60% on Y and 33% on Se"}]}, "r_pm_per_V": {"r13": 0.95, "r33": -0.85, "r51": 0.14, "r41": -0.05}, "electrons_parts_pm_per_V": {"r13": -0.14, "r33": -0.61, "r51": -0.14, "r41": 0.0}, "ions_parts_pm_per_V": {"r13": 1.08, "r33": -0.24, "r51": 0.28, "r41": -0.05}, "refractive_indices_for_light_polarised": {"across c": 2.845, "along c": 2.781}}, "structure": {"cell": {"a": 10.311, "c": 6.033}, "sites": [["Y", "6c", 0.1344, 0.3565, 0], ["Cu", "2a", 0, 0, 0.4474], ["Si", "2b", "1/3", "2/3", 0.5906], ["Se", "2b", "1/3", "2/3", 0.2169], ["Se", "6c", 0.1002, 0.26, 0.4642], ["Se", "6c", 0.1013, 0.5784, 0.7429]], "relaxed_in": "r²SCAN", "starting_structure": "a calculated one from the Materials Project"}, "ground_state": {"method": "r²SCAN", "program": "dft", "energy_above_hull_meV_per_atom": 0, "magnetic_order": "none"}, "notes_on_the_results": {"notes": ["The electrons' response keeps r²SCAN's own gap, which is about 1.9 eV on its k-mesh, though a mesh can miss the band edges. The cell is clamped, as above its acoustic resonances, so the part that a piezoelectric strain adds is left out.", "The product n³r is largest for about the same light and field as r.", "The ratio of n³r to the clamped permittivity along the field is largest for about the same light and field as r."]}, "run_times": {"this_property": ["r²SCAN DFPT Raman tensors and χ⁽²⁾ with their ground state (24 atoms, 36 k-points, further k-points of its own for the field's response): 8.9 min on 16 vCPUs (Intel Xeon).", "r²SCAN DFPT Γ-point phonons, permittivity and Born charges with their ground state (24 atoms, 45 k-points, further k-points of its own for the field's response): 3.4 min on 16 vCPUs (AMD EPYC).", "Together these used 3.3 vCPU-hours."]}}